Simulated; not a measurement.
{"formula": "MnAuSe2", "space_group": "Ibam", "property": "magnetic ground state among collinear orders", "method": {"name": "r²SCAN+rVV10", "program": "dft", "known_error": "On metals of V to Ni other than oxides and halides in our tests, it told rightly whether a magnet has a net moment or is an antiferromagnet in 82 of 96, made strong magnets' net moments 14% too large on average, and gave moments to 13 of 22 that have no magnetic order. Its competing phases and elements may have used any of our builds. Put on one zero, their energies agreed within 0.13 meV per atom in nine of ten, but about one magnetic run in fifty ended in another state."}, "notes": ["The moments are spins alone, and a site's is that within a sphere whose radius is about 0.4 of its atom's shortest bond.", "The values with spin–orbit coupling rest on a further run, with no atom moved and the spins started along c. All the others leave it out.", "Plain r²SCAN's moments in the antiferromagnetic metals that we tested were about right where the measured ones are large, but 1 to 2 μB too high where those are about 2 μB or less. Plain r²SCAN also gives moments, small or large, to many metals that have no magnetic order.", "Without a U, r²SCAN+rVV10 can turn an insulating sulfide or selenide with moments into a metal, as r²SCAN did GaV₄S₈ in our tests, though most such metals had no gap in HSE06 either."], "caution": "Some of these results are doubtful; see the notes after them.", "values": {"magnetic_order": "antiferromagnetic", "kind_of_order_is_decided_in_this_method": true, "net_moment_μB_per_formula_unit": 0.0, "site_moments_μB": {"Mn": [3.53, -3.53]}, "with_spin_orbit": {"sizes_of_spin_moments_μB": {"Mn": 3.53}}, "without_it_on_the_same_k_points": {"sizes_of_spin_moments_μB": {"Mn": 3.53}}, "list_of_orders": [{"order": "the ground state's order (spins opposed in all of the Mn–Mn pairs at 3.08 Å, none at 5.32 Å and none at 6.26 Å)", "energy_meV_per_magnetic_atom": -191}, {"order": "spins opposed in all of the Mn–Mn pairs at 3.08 Å, none at 5.32 Å and all at 6.26 Å", "energy_meV_per_magnetic_atom": -185}, {"order": "spins opposed in all of the Mn–Mn pairs at 3.08 Å, all at 5.32 Å and half at 6.26 Å", "energy_meV_per_magnetic_atom": -165}, {"order": "spins opposed in half of the Mn–Mn pairs at 3.08 Å, none at 5.32 Å and half at 6.26 Å", "energy_meV_per_magnetic_atom": -76}, {"order": "parallel spins", "energy_meV_per_magnetic_atom": 0}]}, "structure": {"cell": {"a": 5.317, "b": 11.344, "c": 6.151}, "sites": [["Mn", "4a", 0, 0, 0.25], ["Au", "4d", 0.5, 0, 0], ["Se", "8j", 0.1606, 0.1473, 0]], "relaxed_in": "r²SCAN+rVV10", "starting_structure": "a calculated one from the Alexandria database"}, "ground_state": {"method": "r²SCAN+rVV10", "program": "dft", "energy_above_hull_meV_per_atom": 79}, "notes_on_the_results": {"notes": ["By their coarse meshes of k-points, the list's energies can be several meV off.", "The crystal's relaxation began in space group C2/c with 8 atoms in the primitive cell, and ended within 0.03 Å of the higher symmetry of space group Ibam.", "Spins are opposed in all of the Mn–Mn pairs at 3.08 Å. The spins form alternating (001) layers, 3.1 Å apart.", "This is the lowest state found from 24 collinear starts. The list's distances and energies, per Mn, are from rougher runs with fewer k-points, on one structure close to the final one. With the two compared states relaxed and with the full k-points, this state lies 153 meV per Mn below parallel spins. The list leaves out further states, from −29 up."]}}